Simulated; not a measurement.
{"formula": "Ni2MnGe", "space_group": "Fm-3m", "property": "Raman spectrum", "method": {"name": "harmonic modes at Γ, from force constants by displacements in r²SCAN", "program": "The DFT code, with our own scripts for the modes and their symmetries", "known_error": "In our tests on 8 metals, half of 23 measured Raman lines were met within 2.1%, but three were 13 to 15% off."}, "notes": ["The lines' areas aren't calculated.", "Scattering by magnons is left out.", "The k-points can move a metal's low modes far: in our tests a denser mesh raised one by half in one metal, and made a large imaginary one real in another.", "Wavevectors q are in the reciprocal axes of the conventional cell.", "The remaining notes are on the crystal's structure and ground state.", "r²SCAN can give a metal moments that are too large, or that the real one lacks, and can choose the wrong order."], "caution": "Some of these results are doubtful; see the notes after them.", "structure": {"cell": {"a": 5.767}, "sites": [["Ni", "8c", 0.25, 0.25, 0.25], ["Mn", "4a", 0, 0, 0], ["Ge", "4b", 0.5, 0.5, 0.5]], "relaxed_in": "r²SCAN", "starting_structure": "a calculated one from the Materials Project"}, "values": {"lines_allowed_by_symmetry": 1, "strongest_line_cm-1": 148, "strongest_line_percent_of_area": null, "strongest_line_efficiency_1e-9_per_cm_per_sr": null, "total_efficiency_1e-9_per_cm_per_sr": null, "lines": [{"frequency_cm-1": 148, "symmetry": "T2g", "kinetic_energy_and_motion": "Ni 100%"}], "optical_modes_by_where_symmetry_allows_them": {"Raman": "T2g", "infrared": "2T1u"}}, "ground_state": {"method": "r²SCAN", "program": "dft", "energy_above_hull_meV_per_atom": 24, "magnetic_order": "ferromagnetic"}, "notes_on_the_results": {"notes": ["In r²SCAN the crystal has no gap, so any laser would be in resonance.", "Its harmonic spectrum, by frozen waves, has a mode of 22i cm⁻¹ at q = (1/2, 1/2, 0), so the crystal may distort at 0 K, and all of this is for the undistorted structure. r²SCAN can invent an imaginary mode in a magnetic metal: in our test it gave a stable ferromagnet (hcp Co) a large one, in two programs."]}, "run_times": {"this_property": ["r²SCAN finite-difference Γ-point phonons with their ground state (4 atoms, 16×16×16 k-mesh, spin-polarised): 91 s on 16 vCPUs (AMD EPYC)."]}}